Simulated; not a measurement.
{"formula": "Na2Mn3Cl8", "space_group": "R-3m", "property": "surface energy and band edges", "of": {"face": "(0 0 0 1)", "termination": "Na, with 4 Cl at 1.68 Å beneath it as cut"}, "method": {"name": "r²SCAN+U (U = 1.7 eV on Mn) on a slab, with HSE06 for the band edges that are marked so", "program": "dft", "known_error": "Magnets with a gap are untested, and on ten faces of other crystals ionisation energies were on average 0.8 eV too low in r²SCAN and 0.4 eV off in HSE06, and up to 1.7 and 1.1 too low. No slab in those tests had a U."}, "notes": ["The slab was started in the crystal's magnetic order, and no other was tried at the face.", "The moments are sizes, for each element's outermost atoms, however deep those lie. Each is within a sphere whose radius is about 0.4 of its atom's shortest bond, so a change in that bond at the face changes the value by that alone.", "The cut breaks 12.5 Na–Cl (2.86 Å) bonds per nm², for the two new faces together.", "With a U, the d or f electrons at a face may have several states, and no other was sought.", "The slab is bare and stoichiometric. A learned potential (PET-OMat) chose its cut and starting positions, from which r²SCAN+U relaxed it, with its middle held. A reconstruction may have been missed.", "The remaining notes are on the crystal's structure and ground state.", "In our tests on five chlorides and bromides, the gap in r²SCAN with a U was up to 1.5 eV too narrow.", "r²SCAN+U can choose the wrong magnetic order, or give one to a crystal that really has none."], "caution": "The crystal's structure or ground state is in some doubt; see the notes after the results.", "values": {"surface_energy_J_per_m2": 0.23, "ionisation_energy_eV": 5.52, "electron_affinity_eV": 1.33, "ionisation_energy_hse06_eV": 6.05, "electron_affinity_hse06_eV": 1.08, "gap_at_face_eV": 4.19, "tensile_surface_stress_averaged_over_directions_N_per_m": -0.6, "outer_atoms_move_out_from_slab_middle_A": {"Na": -0.65}, "moment_within_spheres_of_topmost_atoms_μB": {"Mn": 4.5}, "their_moment_within_spheres_in_the_crystal_μB": {"Mn": 4.51}}, "structure": {"cell": {"a": 7.46, "c": 19.616}, "sites": [["Na", "6c", 0, 0, 0.3418], ["Mn", "9d", 0.5, 0, 0.5], ["Cl", "6c", 0, 0, 0.0952], ["Cl", "18h", 0.1585, 0.8415, 0.2399]], "relaxed_in": "r²SCAN+U (U = 1.7 eV on Mn)", "starting_structure": "a measured one from the Crystallography Open Database", "slab": {"atoms": 52, "thickness_A": 26.2, "surface_cell": {"a": 7.46, "b": 7.46, "gamma": 120.0}}}, "ground_state": {"method": "r²SCAN+U", "program": "dft", "energy_above_hull_meV_per_atom": 1, "magnetic_order": "antiferromagnetic", "kind_of_order_is_decided_in_this_method": false}, "notes_on_the_results": {"notes": ["The remaining notes are on the crystal's structure and ground state.", "The magnetic order is undecided, since the lowest states are too close to rank with confidence.", "The gap depends on the order: in r²SCAN+U and on the same k-points, another state, with a net moment of 15.0 μB per formula unit, has a gap that is 0.06 eV narrower."]}, "run_times": {"this_property": ["The learned potential PET-OMat, first guess at the structure, which DFT may not use (26 atoms): 13 s on 4 vCPUs (AMD EPYC).", "The learned potential PET-OMat, screening and relaxations of candidate slabs, 4 runs: from 30 s (at most 96 atoms, 1 face) to 9.6 min (at most 200 atoms, 5 faces) on 16 vCPUs, summing to 20 min.", "r²SCAN+U relaxation in a fixed cell, 8 runs (spin-polarised, cell with vacuum): from 24 s (26 atoms, 9 k-points, 4 steps) to 5.9 min (156 atoms, 4 k-points, 5 steps) on 16 vCPUs (AMD EPYC), summing to 16 min.", "r²SCAN+U single point, 13 runs (spin-polarised): from 15 s (26 atoms, 32 k-points) to 5.0 min (156 atoms, 4 k-points, cell with vacuum) on 16 vCPUs (AMD EPYC), summing to 16 min.", "r²SCAN+U single point, 4 runs (26 atoms, spin-polarised): from 21 s (18 k-points) to 44 s (9 k-points, cell with vacuum) on 4 vCPUs (AMD EPYC), summing to 2.2 min.", "r²SCAN+U single point with band energies, 4 runs (spin-polarised, cell with vacuum): from 37 s (52 atoms, 9 k-points, bands at 7 k-points) to 16 min (156 atoms, 4 k-points, bands at 14 k-points) on 16 vCPUs (AMD EPYC), summing to 24 min.", "r²SCAN+U single point with band energies (26 atoms, 16 k-points, bands at 1 k-point, spin-polarised): 22 s on 4 vCPUs (AMD EPYC).", "HSE06 single point with band energies (26 atoms, 16 k-points, bands at 1 k-point, spin-polarised): 58 s on 16 vCPUs (AMD EPYC).", "HSE06 single point, 4 runs (spin-polarised, cell with vacuum): from 47 s (26 atoms, 4 k-points) to 4.4 min (104 atoms, 1 k-point) on 16 vCPUs (AMD EPYC), summing to 9.7 min.", "Together these used 23 vCPU-hours.", "These runs were for 4 cuts of its faces together."]}}